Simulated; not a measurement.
{"formula": "LaRh2Bi3", "space_group": "Pmc2_1", "property": "electric field gradients and quadrupole couplings", "method": {"name": "r²SCAN", "program": "dft", "known_error": "In our tests on 74 crystals, 83 quadrupole couplings of various elements lay typically 10% from the measured ones, and within 25% four times in five, though small ones can be far off."}, "notes": ["The gradients are for atoms at rest. Vzz is the tensor's principal value of largest size. A coupling is the size of eQVzz/h, for the isotope's tabulated quadrupole moment Q (Stone, IAEA, INDC(NDS)-0833, 2021, and for Bi arXiv:2503.19488). A site's number counts its element's sites in the structure's order. The gradients are calculated with harder PAW data than usual, which can change the gradients at elements other than Bi by about a tenth.", "Spin–orbit coupling is left out, which can move the gradients at and beside Bi. In our tests it moved some heavy elements' by next to nothing, and Bi's in Bi₂Se₃ by over half."], "caution": "Some of these results are doubtful; see the notes after them.", "values": {"sites": {"La": {"Vzz_1e21_V_per_m2": 5.14, "asymmetry": 1.0, "isotope": "139La", "quadrupole_coupling_size_MHz": 25.6, "highest_NQR_line_MHz": 4.9}, "Rh1": {"Vzz_1e21_V_per_m2": 6.86, "asymmetry": 0.77}, "Rh2": {"Vzz_1e21_V_per_m2": 3.0, "asymmetry": 0.9}, "Bi1": {"Vzz_1e21_V_per_m2": -23.2, "asymmetry": 0.26, "Vzz_axis": "at 55° to its shortest bond (to Rh)", "isotope": "209Bi", "quadrupole_coupling_size_MHz": 237, "highest_NQR_line_MHz": 39.2}, "Bi2": {"Vzz_1e21_V_per_m2": 13.2, "asymmetry": 0.53, "Vzz_axis": "towards a neighbouring Rh", "isotope": "209Bi", "quadrupole_coupling_size_MHz": 134, "highest_NQR_line_MHz": 21.9}, "Bi3": {"Vzz_1e21_V_per_m2": -51.0, "asymmetry": 0.61, "Vzz_axis": "at 24° to its shortest bond (to Rh)", "isotope": "209Bi", "quadrupole_coupling_size_MHz": 520, "highest_NQR_line_MHz": 84.0}}}, "structure": {"cell": {"a": 4.646, "b": 8.437, "c": 7.447}, "sites": [["La", "2a", 0, 0.0713, 0], ["Rh", "2a", 0, 0.3296, 0.2322], ["Rh", "2b", 0.5, 0.158, 0.717], ["Bi", "2a", 0, 0.3418, 0.6268], ["Bi", "2b", 0.5, 0.1641, 0.3339], ["Bi", "2b", 0.5, 0.3874, 0.9821]], "relaxed_in": "r²SCAN", "starting_structure": "a calculated one from the Alexandria database"}, "ground_state": {"method": "r²SCAN", "program": "dft", "energy_above_hull_meV_per_atom": 101, "magnetic_order": "none"}, "notes_on_the_results": {"notes": ["By Löwdin's projections, Bi1's p orbital along the axis of Vzz holds 1.10 electrons, and the two across it 1.01 each on average; Bi2's p orbital along the axis of Vzz holds 1.08 electrons, and the two across it 1.11 each on average; Bi3's p orbital along the axis of Vzz holds 1.14 electrons, and the two across it 0.97 each on average. These counts move charge from anions to cations, so they compare only between sites with like neighbours, and to about 0.03 electron. In our tests an imbalance of under 0.2 electron followed the gradient poorly.", "At La, Rh1 and Rh2, a coarser mesh of k-points may change the gradient by up to a quarter, or by 0.04 × 10²¹ V/m² where it is small.", "Where the asymmetry is near 1, Vzz's sign and axis say little."]}, "run_times": {"this_property": ["r²SCAN single point with electric field gradients, 2 runs (12 atoms, 800 eV cutoff): 84 s (320 k-points) and 2.0 min (660 k-points) on 16 vCPUs (AMD EPYC).", "r²SCAN single point (12 atoms, 320 k-points): 27 s on 16 vCPUs (AMD EPYC).", "Together these used 62 vCPU-minutes."]}}